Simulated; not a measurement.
{"material": "amorphous Ti₀.₈La₀.₂O₁.₉ on GaN", "family": "amorphous insulators on GaN and silicon carbide", "design": {"channel": "GaN", "host": "Ti", "guest": "La", "share": 0.2, "nitrogen": 0}, "what": "one periodic stack of amorphous Ti₀.₈La₀.₂O₁.₉ and GaN(0001), with two interfaces", "formula": "Ga120La8Ti32H18N120O85", "method": "Quenched from the melt with the learned potential PET-MAD, and partly relaxed in r²SCAN with the channel's inner planes held. The barriers use this stack's line-up, HSE06 edges for the channel, and dielectric-dependent PBE0 edges for the vibrating glass. The channel is two mirrored halves, whose backs are capped with hydrogen and face each other across a gap.", "check_against_measurements": {"summary": "Barriers for holes were compared with 18 photoemission values from three groups, mostly of simple oxides on GaN. A change of insulator within one group's values was 0.63 eV off, against 1.03 eV for predicting no change, but among the metal oxides alone it was hardly better than predicting no change. Barriers for electrons failed the same check (1.6 eV off, no better than no change), and oxynitrides, the interface's own dipole and the other properties are unchecked.", "properties": {"barrier for holes": {"bar": "missed, with an error in a change of 0.63 eV, where 0.5 was allowed and predicting no change gives 1.03", "least_change_taken_as_resolved": "0.65 eV"}}, "failed": {"barrier for electrons": "an error in a change of 1.63 eV, against a bar of 0.50 and 1.60 for predicting no change"}}, "known_limit": "Against 12 measured cases on GaN and SiC, ten of this method's conduction edges were within about 0.8 eV, as often high as low. MgO's was about 3 eV too low, and that of an oxide of Al and Ti 1.5 eV too high. So a change in the barrier for electrons between insulators was no better than predicting none.", "caveats": ["By our own rule, a cell is partly crystallised if its cations' strongest Bragg peak is over half a perfect crystal's. Glassy ones have 0.15 to 0.4 of it, and some lie between.", "The hybrid's gaps of these glasses can miss those of real films by about 2 eV either way. Silica's is 9.9 eV against a measured 8.9 (Afanas'ev and Stesmans, 2000), and MgO's barriers on GaN are 2.3 eV for holes and 0.1 for electrons, against a measured 1.2 and 2.8 (Supardan and colleagues, 2019)."], "against_photoemission": "This very pair wasn't compared. In the check's TiO₂ on GaN, the insulator's conduction edge over the channel's valence edge is 0.53 eV above one group's measured value, and the barrier for holes is 0.34 eV above one group's measured value. This design may miss by another amount.", "quench_ps": 13.8, "partly_crystallised": false, "strongest_bragg_peak_of_the_cations": 0.209, "barriers_ev": {"electrons": 1.015, "holes": 0.662}, "r2scan_gap_at_one_k_point_ev": 2.419, "largest_force_left_ev_angstrom": 0.229, "structure_from_learned_potential": {"lattice_angstrom": [[9.567, 5.524, 0.0], [-9.567, 5.524, 0.0], [0.0, 0.0, 45.919]], "sites_fractional": [["Ga", 0.0014, 0.4997, 0.6097], ["Ga", 0.1655, 0.8317, 0.6082], ["Ga", 0.9975, 0.9983, 0.6096], ["Ga", 0.1639, 0.3313, 0.6107], ["Ga", 0.3355, 0.672, 0.6126], ["Ga", 0.3312, 0.1629, 0.6097], ["Ga", 0.4918, 0.492, 0.6119], ["Ga", 0.6621, 0.8349, 0.6111], ["Ga", 0.4996, 0.0029, 0.6097], ["Ga", 0.6673, 0.3346, 0.6112], ["Ga", 0.8267, 0.674, 0.6127], ["Ga", 0.8308, 0.1653, 0.6102], ["N", 0.1679, 0.665, 0.5969], ["N", 0.3334, 0.9994, 0.5957], ["N", 0.1643, 0.166, 0.5965], ["N", 0.3294, 0.5017, 0.5982], ["N", 0.499, 0.8359, 0.5966], ["N", 0.4996, 0.3304, 0.5968], ["N", 0.657, 0.6635, 0.5981], ["N", 0.8312, 0.9992, 0.597], ["N", 0.667, 0.1684, 0.5966], ["N", 0.8343, 0.507, 0.5989], ["N", 0.9952, 0.8305, 0.5961], ["N", 0.9983, 0.3315, 0.5965], ["Ga", 0.1676, 0.6662, 0.5543], ["Ga", 0.3339, 0.0003, 0.5537], ["Ga", 0.1663, 0.1666, 0.5541], ["Ga", 0.333, 0.5007, 0.5551], ["Ga", 0.4998, 0.8334, 0.5544], ["Ga", 0.5002, 0.3331, 0.5545], ["Ga", 0.6653, 0.666, 0.555], ["Ga", 0.8329, 0.9998, 0.5543], ["Ga", 0.6668, 0.1671, 0.5542], ["Ga", 0.8334, 0.5015, 0.5552], ["Ga", 0.9987, 0.8324, 0.554], ["Ga", 1.0, 0.3328, 0.5541], ["N", 0.0, 0.5, 0.5405], ["N", 0.1667, 0.8333, 0.5405], ["N", 0.0, 0.0, 0.5405], ["N", 0.1667, 0.3333, 0.5405], ["N", 0.3333, 0.6667, 0.5405], ["N", 0.3333, 0.1667, 0.5405], ["N", 0.5, 0.5, 0.5405], ["N", 0.6667, 0.8333, 0.5405], ["N", 0.5, 0.0, 0.5405], ["N", 0.6667, 0.3333, 0.5405], ["N", 0.8333, 0.6667, 0.5405], ["N", 0.8333, 0.1667, 0.5405], ["Ga", 0.0, 0.5, 0.4979], ["Ga", 0.1667, 0.8333, 0.4979], ["Ga", 0.0, 0.0, 0.4979], ["Ga", 0.1667, 0.3333, 0.4979], ["Ga", 0.3333, 0.6667, 0.4979], ["Ga", 0.3333, 0.1667, 0.4979], ["Ga", 0.5, 0.5, 0.4979], ["Ga", 0.6667, 0.8333, 0.4979], ["Ga", 0.5, 0.0, 0.4979], ["Ga", 0.6667, 0.3333, 0.4979], ["Ga", 0.8333, 0.6667, 0.4979], ["Ga", 0.8333, 0.1667, 0.4979], ["N", 0.1667, 0.6667, 0.484], ["N", 0.3333, 1.0, 0.484], ["N", 0.1667, 0.1667, 0.484], ["N", 0.3333, 0.5, 0.484], ["N", 0.5, 0.8333, 0.484], ["N", 0.5, 0.3333, 0.484], ["N", 0.6667, 0.6667, 0.484], ["N", 0.8333, 1.0, 0.484], ["N", 0.6667, 0.1667, 0.484], ["N", 0.8333, 0.5, 0.484], ["N", 0.0, 0.8333, 0.484], ["N", 1.0, 0.3333, 0.484], ["Ga", 0.1667, 0.6667, 0.4413], ["Ga", 0.3333, 1.0, 0.4413], ["Ga", 0.1667, 0.1667, 0.4413], ["Ga", 0.3333, 0.5, 0.4413], ["Ga", 0.5, 0.8333, 0.4413], ["Ga", 0.5, 0.3333, 0.4413], ["Ga", 0.6667, 0.6667, 0.4413], ["Ga", 0.8333, 1.0, 0.4413], ["Ga", 0.6667, 0.1667, 0.4413], ["Ga", 0.8333, 0.5, 0.4413], ["Ga", 0.0, 0.8333, 0.4413], ["Ga", 1.0, 0.3333, 0.4413], ["N", 0.0, 0.5, 0.4274], ["N", 0.1667, 0.8333, 0.4274], ["N", 0.0, 0.0, 0.4274], ["N", 0.1667, 0.3333, 0.4274], ["N", 0.3333, 0.6667, 0.4274], ["N", 0.3333, 0.1667, 0.4274], ["N", 0.5, 0.5, 0.4274], ["N", 0.6667, 0.8333, 0.4274], ["N", 0.5, 0.0, 0.4274], ["N", 0.6667, 0.3333, 0.4274], ["N", 0.8333, 0.6667, 0.4274], ["N", 0.8333, 0.1667, 0.4274], ["Ga", 0.0, 0.5, 0.3848], ["Ga", 0.1667, 0.8333, 0.3848], ["Ga", 0.0, 0.0, 0.3848], ["Ga", 0.1667, 0.3333, 0.3848], ["Ga", 0.3333, 0.6667, 0.3848], ["Ga", 0.3333, 0.1667, 0.3848], ["Ga", 0.5, 0.5, 0.3848], ["Ga", 0.6667, 0.8333, 0.3848], ["Ga", 0.5, 0.0, 0.3848], ["Ga", 0.6667, 0.3333, 0.3848], ["Ga", 0.8333, 0.6667, 0.3848], ["Ga", 0.8333, 0.1667, 0.3848], ["N", 0.1667, 0.6667, 0.3708], ["N", 0.3333, 1.0, 0.3708], ["N", 0.1667, 0.1667, 0.3708], ["N", 0.3333, 0.5, 0.3708], ["N", 0.5, 0.8333, 0.3708], ["N", 0.5, 0.3333, 0.3708], ["N", 0.6667, 0.6667, 0.3708], ["N", 0.8333, 1.0, 0.3708], ["N", 0.6667, 0.1667, 0.3708], ["N", 0.8333, 0.5, 0.3708], ["N", 0.0, 0.8333, 0.3708], ["N", 1.0, 0.3333, 0.3708], ["H", 0.3333, 1.0, 0.3486], ["H", 0.1667, 0.1667, 0.3486], ["H", 0.3333, 0.5, 0.3486], ["H", 0.5, 0.8333, 0.3486], ["H", 0.6667, 0.6667, 0.3486], ["H", 0.6667, 0.1667, 0.3486], ["H", 0.8333, 0.5, 0.3486], ["H", 0.0, 0.8333, 0.3486], ["H", 1.0, 0.3333, 0.3486], ["Ga", 0.0034, 0.4973, 0.9958], ["Ga", 0.1625, 0.8328, 0.999], ["Ga", 0.9994, 0.9982, 0.0007], ["Ga", 0.1643, 0.3287, 0.0002], ["Ga", 0.3296, 0.6599, 0.0032], ["Ga", 0.3345, 0.1642, 0.0021], ["Ga", 0.5004, 0.4951, 0.0023], ["Ga", 0.6636, 0.8278, 0.0014], ["Ga", 0.4992, 0.996, 0.9976], ["Ga", 0.6575, 0.3206, 0.0016], ["Ga", 0.8307, 0.663, 0.0009], ["Ga", 0.8306, 0.1649, 0.0002], ["N", 0.1628, 0.6653, 0.0131], ["N", 0.3332, 0.9948, 0.0129], ["N", 0.1654, 0.1634, 0.015], ["N", 0.3316, 0.4932, 0.0146], ["N", 0.4975, 0.8304, 0.0142], ["N", 0.4974, 0.3297, 0.0163], ["N", 0.6663, 0.6638, 0.0154], ["N", 0.8309, 0.997, 0.0132], ["N", 0.6625, 0.157, 0.0153], ["N", 0.8317, 0.4927, 0.011], ["N", 0.9965, 0.8297, 0.0146], ["N", 0.999, 0.3325, 0.0131], ["Ga", 0.1651, 0.6664, 0.0561], ["Ga", 0.3339, 0.9988, 0.056], ["Ga", 0.1666, 0.1666, 0.0569], ["Ga", 0.333, 0.4984, 0.0571], ["Ga", 0.5002, 0.8342, 0.0566], ["Ga", 0.4997, 0.3328, 0.0577], ["Ga", 0.667, 0.6666, 0.0573], ["Ga", 0.8333, 0.0, 0.0563], ["Ga", 0.6657, 0.1646, 0.0569], ["Ga", 0.8338, 0.4988, 0.0555], ["Ga", 0.0, 0.8333, 0.0567], ["Ga", 0.9999, 0.3339, 0.0559], ["N", 0.0, 0.5, 0.0705], ["N", 0.1667, 0.8333, 0.0705], ["N", 0.0, 0.0, 0.0705], ["N", 0.1667, 0.3333, 0.0705], ["N", 0.3333, 0.6667, 0.0705], ["N", 0.3333, 0.1667, 0.0705], ["N", 0.5, 0.5, 0.0705], ["N", 0.6667, 0.8333, 0.0705], ["N", 0.5, 0.0, 0.0705], ["N", 0.6667, 0.3333, 0.0705], ["N", 0.8333, 0.6667, 0.0705], ["N", 0.8333, 0.1667, 0.0705], ["Ga", 0.0, 0.5, 0.1131], ["Ga", 0.1667, 0.8333, 0.1131], ["Ga", 0.0, 0.0, 0.1131], ["Ga", 0.1667, 0.3333, 0.1131], ["Ga", 0.3333, 0.6667, 0.1131], ["Ga", 0.3333, 0.1667, 0.1131], ["Ga", 0.5, 0.5, 0.1131], ["Ga", 0.6667, 0.8333, 0.1131], ["Ga", 0.5, 0.0, 0.1131], ["Ga", 0.6667, 0.3333, 0.1131], ["Ga", 0.8333, 0.6667, 0.1131], ["Ga", 0.8333, 0.1667, 0.1131], ["N", 0.1667, 0.6667, 0.1271], ["N", 0.3333, 1.0, 0.1271], ["N", 0.1667, 0.1667, 0.1271], ["N", 0.3333, 0.5, 0.1271], ["N", 0.5, 0.8333, 0.1271], ["N", 0.5, 0.3333, 0.1271], ["N", 0.6667, 0.6667, 0.1271], ["N", 0.8333, 1.0, 0.1271], ["N", 0.6667, 0.1667, 0.1271], ["N", 0.8333, 0.5, 0.1271], ["N", 0.0, 0.8333, 0.1271], ["N", 1.0, 0.3333, 0.1271], ["Ga", 0.1667, 0.6667, 0.1697], ["Ga", 0.3333, 1.0, 0.1697], ["Ga", 0.1667, 0.1667, 0.1697], ["Ga", 0.3333, 0.5, 0.1697], ["Ga", 0.5, 0.8333, 0.1697], ["Ga", 0.5, 0.3333, 0.1697], ["Ga", 0.6667, 0.6667, 0.1697], ["Ga", 0.8333, 1.0, 0.1697], ["Ga", 0.6667, 0.1667, 0.1697], ["Ga", 0.8333, 0.5, 0.1697], ["Ga", 0.0, 0.8333, 0.1697], ["Ga", 1.0, 0.3333, 0.1697], ["N", 0.0, 0.5, 0.1836], ["N", 0.1667, 0.8333, 0.1836], ["N", 0.0, 0.0, 0.1836], ["N", 0.1667, 0.3333, 0.1836], ["N", 0.3333, 0.6667, 0.1836], ["N", 0.3333, 0.1667, 0.1836], ["N", 0.5, 0.5, 0.1836], ["N", 0.6667, 0.8333, 0.1836], ["N", 0.5, 0.0, 0.1836], ["N", 0.6667, 0.3333, 0.1836], ["N", 0.8333, 0.6667, 0.1836], ["N", 0.8333, 0.1667, 0.1836], ["Ga", 0.0, 0.5, 0.2262], ["Ga", 0.1667, 0.8333, 0.2262], ["Ga", 0.0, 0.0, 0.2262], ["Ga", 0.1667, 0.3333, 0.2262], ["Ga", 0.3333, 0.6667, 0.2262], ["Ga", 0.3333, 0.1667, 0.2262], ["Ga", 0.5, 0.5, 0.2262], ["Ga", 0.6667, 0.8333, 0.2262], ["Ga", 0.5, 0.0, 0.2262], ["Ga", 0.6667, 0.3333, 0.2262], ["Ga", 0.8333, 0.6667, 0.2262], ["Ga", 0.8333, 0.1667, 0.2262], ["N", 0.1667, 0.6667, 0.2402], ["N", 0.3333, 1.0, 0.2402], ["N", 0.1667, 0.1667, 0.2402], ["N", 0.3333, 0.5, 0.2402], ["N", 0.5, 0.8333, 0.2402], ["N", 0.5, 0.3333, 0.2402], ["N", 0.6667, 0.6667, 0.2402], ["N", 0.8333, 1.0, 0.2402], ["N", 0.6667, 0.1667, 0.2402], ["N", 0.8333, 0.5, 0.2402], ["N", 0.0, 0.8333, 0.2402], ["N", 1.0, 0.3333, 0.2402], ["H", 0.3333, 1.0, 0.2624], ["H", 0.1667, 0.1667, 0.2624], ["H", 0.3333, 0.5, 0.2624], ["H", 0.5, 0.8333, 0.2624], ["H", 0.6667, 0.6667, 0.2624], ["H", 0.6667, 0.1667, 0.2624], ["H", 0.8333, 0.5, 0.2624], ["H", 0.0, 0.8333, 0.2624], ["H", 1.0, 0.3333, 0.2624], ["O", 0.4365, 0.9691, 0.8708], ["Ti", 0.6655, 0.1936, 0.676], ["O", 0.4721, 0.8833, 0.81], ["O", 0.0446, 0.506, 0.8946], ["O", 0.0278, 0.7591, 0.909], ["Ti", 0.7779, 0.0847, 0.8731], ["O", 0.6811, 0.0684, 0.8381], ["Ti", 0.1821, 0.1789, 0.9427], ["O", 0.6084, 0.8961, 0.7555], ["O", 0.3458, 0.3048, 0.9175], ["Ti", 0.2976, 0.289, 0.6696], ["O", 0.1315, 0.2397, 0.8571], ["O", 0.3369, 0.637, 0.9633], ["O", 0.4341, 0.6389, 0.7857], ["Ti", 0.6616, 0.9946, 0.7975], ["Ti", 0.9433, 0.3736, 0.7385], ["Ti", 0.7844, 0.8376, 0.675], ["O", 0.0171, 0.01, 0.9605], ["O", 0.1148, 0.0346, 0.9119], ["Ti", 0.6895, 0.4664, 0.7541], ["O", 0.7982, 0.176, 0.9615], ["O", 0.3308, 0.8589, 0.7033], ["O", 0.7967, 0.6921, 0.6534], ["Ti", 0.1601, 0.5472, 0.9251], ["O", 0.4807, 0.1618, 0.9128], ["O", 0.6846, 0.3333, 0.651], ["La", 0.7717, 0.3212, 0.82], ["Ti", 0.9554, 0.7311, 0.8314], ["Ti", 0.9833, 0.8352, 0.9384], ["O", 0.5435, 0.4873, 0.9635], ["Ti", 0.5291, 0.6881, 0.7515], ["O", 0.5147, 0.02, 0.6507], ["O", 0.2372, 0.8052, 0.7613], ["O", 0.629, 0.7852, 0.9615], ["La", 0.2478, 0.6622, 0.8018], ["O", 0.4477, 0.4703, 0.8609], ["O", 0.04, 0.8131, 0.6958], ["O", 0.3719, 0.7213, 0.652], ["O", 0.8391, 0.4169, 0.7623], ["O", 0.336, 0.3646, 0.7056], ["O", 0.6548, 0.8601, 0.8682], ["O", 0.8748, 0.9376, 0.7515], ["O", 0.2908, 0.1326, 0.6492], ["O", 0.1447, 0.3043, 0.6523], ["O", 0.6664, 0.8592, 0.6515], ["O", 0.4342, 0.4232, 0.6491], ["Ti", 0.6692, 0.1712, 0.9381], ["Ti", 0.1126, 0.0746, 0.872], ["La", 0.8284, 0.5168, 0.8913], ["O", 0.8298, 0.6899, 0.9603], ["O", 0.099, 0.4149, 0.7621], ["O", 0.997, 0.8961, 0.856], ["Ti", 0.4158, 0.4764, 0.8967], ["O", 0.6234, 0.5975, 0.7614], ["La", 0.1178, 0.2534, 0.7996], ["O", 0.7404, 0.5195, 0.7186], ["O", 0.8702, 0.7373, 0.799], ["O", 0.9067, 0.013, 0.6997], ["O", 0.5321, 0.2939, 0.7533], ["O", 0.8386, 0.1812, 0.6509], ["O", 0.8419, 0.1737, 0.7387], ["O", 0.6488, 0.1367, 0.7827], ["Ti", 0.8049, 0.8328, 0.8756], ["Ti", 0.4631, 0.262, 0.7924], ["O", 0.6787, 0.7855, 0.7075], ["O", 0.6019, 0.4911, 0.9122], ["Ti", 0.6496, 0.6465, 0.9396], ["O", 0.3196, 0.1688, 0.9617], ["O", 0.1446, 0.2078, 0.7469], ["O", 0.3634, 0.3419, 0.8001], ["O", 0.3671, 0.5903, 0.7314], ["La", 0.4923, 0.0532, 0.7412], ["O", 0.1848, 0.0964, 0.6976], ["Ti", 0.1737, 0.9254, 0.7832], ["O", 0.2291, 0.4487, 0.9007], ["Ti", 0.7612, 0.992, 0.7257], ["O", 0.3038, 0.7337, 0.9169], ["O", 0.9028, 0.2732, 0.8652], ["O", 0.0483, 0.5161, 0.9563], ["Ti", 0.2295, 0.4026, 0.7293], ["O", 0.8474, 0.3291, 0.6954], ["O", 0.102, 0.9124, 0.7452], ["La", 0.5769, 0.5868, 0.8174], ["O", 0.137, 0.8463, 0.9593], ["O", 0.5087, 0.6601, 0.9163], ["O", 0.0447, 0.5932, 0.7217], ["O", 0.1539, 0.3077, 0.9599], ["O", 0.769, 0.6724, 0.8563], ["Ti", 0.4617, 0.773, 0.9415], ["O", 0.9848, 0.9629, 0.6497], ["Ti", 0.462, 0.8693, 0.675], ["Ti", 0.9887, 0.3264, 0.6692], ["O", 0.6884, 0.0815, 0.9055], ["O", 0.018, 0.4816, 0.6502], ["O", 0.5679, 0.2291, 0.9674], ["O", 0.4959, 0.9538, 0.9557], ["O", 0.2897, 0.1048, 0.8683], ["O", 0.0737, 0.0116, 0.7985], ["O", 0.8013, 0.7811, 0.9134], ["O", 0.7256, 0.3523, 0.9281], ["Ti", 0.5144, 0.3123, 0.9352], ["O", 0.6268, 0.0017, 0.6998], ["O", 0.9095, 0.0345, 0.8814], ["O", 0.1691, 0.8386, 0.6475], ["O", 0.9197, 0.5578, 0.8404], ["O", 0.1164, 0.4437, 0.8295], ["O", 0.5487, 0.1916, 0.7006], ["Ti", 0.0935, 0.3889, 0.8665], ["O", 0.8732, 0.0862, 0.7992], ["O", 0.6981, 0.8337, 0.8066], ["O", 0.49, 0.1753, 0.8253], ["O", 0.0879, 0.3734, 0.7057], ["O", 0.6579, 0.311, 0.8662], ["O", 0.3416, 0.0732, 0.7789], ["La", 0.2824, 0.9322, 0.9128], ["Ti", 0.8752, 0.9161, 0.7903], ["Ti", 0.4941, 0.8631, 0.8497], ["O", 0.1387, 0.805, 0.8156], ["Ti", 0.1292, 0.9548, 0.6673], ["O", 0.6443, 0.4223, 0.8005], ["Ti", 0.1533, 0.7771, 0.7238], ["Ti", 0.0594, 0.0428, 0.7273], ["O", 0.3619, 0.6907, 0.8491], ["Ti", 0.482, 0.1575, 0.8637], ["La", 0.8792, 0.5629, 0.6807]]}, "structure_after_r2scan": {"lattice_angstrom": [[9.567, 5.524, 0.0], [-9.567, 5.524, 0.0], [0.0, 0.0, 45.919]], "sites_fractional": [["Ga", 0.0027, 0.5011, 0.6102], ["Ga", 0.1744, 0.8366, 0.6105], ["Ga", 0.003, 0.0005, 0.6094], ["Ga", 0.166, 0.3335, 0.6107], ["Ga", 0.3395, 0.6739, 0.6131], ["Ga", 0.3344, 0.166, 0.6104], ["Ga", 0.4955, 0.4955, 0.612], ["Ga", 0.6687, 0.8366, 0.6095], ["Ga", 0.5033, 0.0054, 0.6083], ["Ga", 0.6686, 0.3344, 0.611], ["Ga", 0.8312, 0.6724, 0.6111], ["Ga", 0.8337, 0.1657, 0.6097], ["N", 0.1706, 0.6679, 0.5978], ["N", 0.3362, 0.0031, 0.5955], ["N", 0.1682, 0.1691, 0.5964], ["N", 0.3321, 0.5038, 0.5982], ["N", 0.5027, 0.8371, 0.5965], ["N", 0.5016, 0.3329, 0.597], ["N", 0.6608, 0.6641, 0.5972], ["N", 0.838, 0.0025, 0.5959], ["N", 0.671, 0.1706, 0.5959], ["N", 0.8358, 0.5051, 0.5981], ["N", 0.0036, 0.8325, 0.5967], ["N", 0.0008, 0.334, 0.5965], ["Ga", 0.1678, 0.6671, 0.555], ["Ga", 0.3334, 0.0007, 0.5538], ["Ga", 0.1669, 0.1672, 0.5543], ["Ga", 0.3333, 0.5011, 0.5552], ["Ga", 0.4999, 0.8333, 0.5543], ["Ga", 0.5002, 0.3333, 0.5547], ["Ga", 0.6654, 0.6657, 0.5547], ["Ga", 0.8342, 0.0007, 0.554], ["Ga", 0.6674, 0.1675, 0.554], ["Ga", 0.8336, 0.5009, 0.555], ["Ga", 0.0006, 0.8328, 0.5545], ["Ga", 0.0004, 0.3333, 0.5543], ["N", 0.0, 0.5, 0.5405], ["N", 0.1667, 0.8333, 0.5405], ["N", 0.0, 0.0, 0.5405], ["N", 0.1667, 0.3333, 0.5405], ["N", 0.3333, 0.6667, 0.5405], ["N", 0.3333, 0.1667, 0.5405], ["N", 0.5, 0.5, 0.5405], ["N", 0.6667, 0.8333, 0.5405], ["N", 0.5, 0.0, 0.5405], ["N", 0.6667, 0.3333, 0.5405], ["N", 0.8333, 0.6667, 0.5405], ["N", 0.8333, 0.1667, 0.5405], ["Ga", 0.0, 0.5, 0.4979], ["Ga", 0.1667, 0.8333, 0.4979], ["Ga", 0.0, 0.0, 0.4979], ["Ga", 0.1667, 0.3333, 0.4979], ["Ga", 0.3333, 0.6667, 0.4979], ["Ga", 0.3333, 0.1667, 0.4979], ["Ga", 0.5, 0.5, 0.4979], ["Ga", 0.6667, 0.8333, 0.4979], ["Ga", 0.5, 0.0, 0.4979], ["Ga", 0.6667, 0.3333, 0.4979], ["Ga", 0.8333, 0.6667, 0.4979], ["Ga", 0.8333, 0.1667, 0.4979], ["N", 0.1667, 0.6667, 0.484], ["N", 0.3333, 1.0, 0.484], ["N", 0.1667, 0.1667, 0.484], ["N", 0.3333, 0.5, 0.484], ["N", 0.5, 0.8333, 0.484], ["N", 0.5, 0.3333, 0.484], ["N", 0.6667, 0.6667, 0.484], ["N", 0.8333, 1.0, 0.484], ["N", 0.6667, 0.1667, 0.484], ["N", 0.8333, 0.5, 0.484], ["N", 0.0, 0.8333, 0.484], ["N", 1.0, 0.3333, 0.484], ["Ga", 0.1667, 0.6667, 0.4413], ["Ga", 0.3333, 1.0, 0.4413], ["Ga", 0.1667, 0.1667, 0.4413], ["Ga", 0.3333, 0.5, 0.4413], ["Ga", 0.5, 0.8333, 0.4413], ["Ga", 0.5, 0.3333, 0.4413], ["Ga", 0.6667, 0.6667, 0.4413], ["Ga", 0.8333, 1.0, 0.4413], ["Ga", 0.6667, 0.1667, 0.4413], ["Ga", 0.8333, 0.5, 0.4413], ["Ga", 0.0, 0.8333, 0.4413], ["Ga", 1.0, 0.3333, 0.4413], ["N", 0.0, 0.5, 0.4274], ["N", 0.1667, 0.8333, 0.4274], ["N", 0.0, 0.0, 0.4274], ["N", 0.1667, 0.3333, 0.4274], ["N", 0.3333, 0.6667, 0.4274], ["N", 0.3333, 0.1667, 0.4274], ["N", 0.5, 0.5, 0.4274], ["N", 0.6667, 0.8333, 0.4274], ["N", 0.5, 0.0, 0.4274], ["N", 0.6667, 0.3333, 0.4274], ["N", 0.8333, 0.6667, 0.4274], ["N", 0.8333, 0.1667, 0.4274], ["Ga", 0.0, 0.5, 0.3848], ["Ga", 0.1667, 0.8333, 0.3848], ["Ga", 0.0, 0.0, 0.3848], ["Ga", 0.1667, 0.3333, 0.3848], ["Ga", 0.3333, 0.6667, 0.3848], ["Ga", 0.3333, 0.1667, 0.3848], ["Ga", 0.5, 0.5, 0.3848], ["Ga", 0.6667, 0.8333, 0.3848], ["Ga", 0.5, 0.0, 0.3848], ["Ga", 0.6667, 0.3333, 0.3848], ["Ga", 0.8333, 0.6667, 0.3848], ["Ga", 0.8333, 0.1667, 0.3848], ["N", 0.1667, 0.6667, 0.3708], ["N", 0.3333, 1.0, 0.3708], ["N", 0.1667, 0.1667, 0.3708], ["N", 0.3333, 0.5, 0.3708], ["N", 0.5, 0.8333, 0.3708], ["N", 0.5, 0.3333, 0.3708], ["N", 0.6667, 0.6667, 0.3708], ["N", 0.8333, 1.0, 0.3708], ["N", 0.6667, 0.1667, 0.3708], ["N", 0.8333, 0.5, 0.3708], ["N", 0.0, 0.8333, 0.3708], ["N", 1.0, 0.3333, 0.3708], ["H", 0.3333, 1.0, 0.3486], ["H", 0.1667, 0.1667, 0.3486], ["H", 0.3333, 0.5, 0.3486], ["H", 0.5, 0.8333, 0.3486], ["H", 0.6667, 0.6667, 0.3486], ["H", 0.6667, 0.1667, 0.3486], ["H", 0.8333, 0.5, 0.3486], ["H", 0.0, 0.8333, 0.3486], ["H", 1.0, 0.3333, 0.3486], ["Ga", 0.004, 0.4999, 0.9958], ["Ga", 0.1615, 0.8346, 0.9988], ["Ga", 0.9999, 0.0009, 0.0007], ["Ga", 0.1646, 0.3308, 0.0007], ["Ga", 0.3298, 0.6627, 0.003], ["Ga", 0.3344, 0.1659, 0.0016], ["Ga", 0.5008, 0.4973, 0.0021], ["Ga", 0.6639, 0.8301, 0.0017], ["Ga", 0.499, 0.998, 0.9987], ["Ga", 0.658, 0.3239, 0.0018], ["Ga", 0.831, 0.6658, 0.0006], ["Ga", 0.8309, 0.1679, 0.0003], ["N", 0.1632, 0.6678, 0.0132], ["N", 0.3324, 0.9969, 0.0131], ["N", 0.1663, 0.1655, 0.0151], ["N", 0.3324, 0.4964, 0.0145], ["N", 0.4977, 0.832, 0.0146], ["N", 0.4969, 0.3315, 0.0162], ["N", 0.6664, 0.6655, 0.0154], ["N", 0.8314, 0.9999, 0.0133], ["N", 0.6627, 0.1602, 0.0154], ["N", 0.8323, 0.4957, 0.0111], ["N", 0.9964, 0.8321, 0.0146], ["N", 0.9994, 0.3349, 0.0133], ["Ga", 0.1651, 0.6669, 0.056], ["Ga", 0.3335, 0.9992, 0.056], ["Ga", 0.1667, 0.1667, 0.0569], ["Ga", 0.3332, 0.4989, 0.0569], ["Ga", 0.5, 0.8342, 0.0568], ["Ga", 0.4994, 0.3329, 0.0576], ["Ga", 0.667, 0.6667, 0.0572], ["Ga", 0.8334, 0.0004, 0.0563], ["Ga", 0.6657, 0.165, 0.057], ["Ga", 0.834, 0.4994, 0.0554], ["Ga", 0.9999, 0.8335, 0.0566], ["Ga", 0.9999, 0.3342, 0.056], ["N", 0.0, 0.5, 0.0705], ["N", 0.1667, 0.8333, 0.0705], ["N", 0.0, 0.0, 0.0705], ["N", 0.1667, 0.3333, 0.0705], ["N", 0.3333, 0.6667, 0.0705], ["N", 0.3333, 0.1667, 0.0705], ["N", 0.5, 0.5, 0.0705], ["N", 0.6667, 0.8333, 0.0705], ["N", 0.5, 0.0, 0.0705], ["N", 0.6667, 0.3333, 0.0705], ["N", 0.8333, 0.6667, 0.0705], ["N", 0.8333, 0.1667, 0.0705], ["Ga", 0.0, 0.5, 0.1131], ["Ga", 0.1667, 0.8333, 0.1131], ["Ga", 0.0, 0.0, 0.1131], ["Ga", 0.1667, 0.3333, 0.1131], ["Ga", 0.3333, 0.6667, 0.1131], ["Ga", 0.3333, 0.1667, 0.1131], ["Ga", 0.5, 0.5, 0.1131], ["Ga", 0.6667, 0.8333, 0.1131], ["Ga", 0.5, 0.0, 0.1131], ["Ga", 0.6667, 0.3333, 0.1131], ["Ga", 0.8333, 0.6667, 0.1131], ["Ga", 0.8333, 0.1667, 0.1131], ["N", 0.1667, 0.6667, 0.1271], ["N", 0.3333, 1.0, 0.1271], ["N", 0.1667, 0.1667, 0.1271], ["N", 0.3333, 0.5, 0.1271], ["N", 0.5, 0.8333, 0.1271], ["N", 0.5, 0.3333, 0.1271], ["N", 0.6667, 0.6667, 0.1271], ["N", 0.8333, 1.0, 0.1271], ["N", 0.6667, 0.1667, 0.1271], ["N", 0.8333, 0.5, 0.1271], ["N", 0.0, 0.8333, 0.1271], ["N", 1.0, 0.3333, 0.1271], ["Ga", 0.1667, 0.6667, 0.1697], ["Ga", 0.3333, 1.0, 0.1697], ["Ga", 0.1667, 0.1667, 0.1697], ["Ga", 0.3333, 0.5, 0.1697], ["Ga", 0.5, 0.8333, 0.1697], ["Ga", 0.5, 0.3333, 0.1697], ["Ga", 0.6667, 0.6667, 0.1697], ["Ga", 0.8333, 1.0, 0.1697], ["Ga", 0.6667, 0.1667, 0.1697], ["Ga", 0.8333, 0.5, 0.1697], ["Ga", 0.0, 0.8333, 0.1697], ["Ga", 1.0, 0.3333, 0.1697], ["N", 0.0, 0.5, 0.1836], ["N", 0.1667, 0.8333, 0.1836], ["N", 0.0, 0.0, 0.1836], ["N", 0.1667, 0.3333, 0.1836], ["N", 0.3333, 0.6667, 0.1836], ["N", 0.3333, 0.1667, 0.1836], ["N", 0.5, 0.5, 0.1836], ["N", 0.6667, 0.8333, 0.1836], ["N", 0.5, 0.0, 0.1836], ["N", 0.6667, 0.3333, 0.1836], ["N", 0.8333, 0.6667, 0.1836], ["N", 0.8333, 0.1667, 0.1836], ["Ga", 0.0, 0.5, 0.2262], ["Ga", 0.1667, 0.8333, 0.2262], ["Ga", 0.0, 0.0, 0.2262], ["Ga", 0.1667, 0.3333, 0.2262], ["Ga", 0.3333, 0.6667, 0.2262], ["Ga", 0.3333, 0.1667, 0.2262], ["Ga", 0.5, 0.5, 0.2262], ["Ga", 0.6667, 0.8333, 0.2262], ["Ga", 0.5, 0.0, 0.2262], ["Ga", 0.6667, 0.3333, 0.2262], ["Ga", 0.8333, 0.6667, 0.2262], ["Ga", 0.8333, 0.1667, 0.2262], ["N", 0.1667, 0.6667, 0.2402], ["N", 0.3333, 1.0, 0.2402], ["N", 0.1667, 0.1667, 0.2402], ["N", 0.3333, 0.5, 0.2402], ["N", 0.5, 0.8333, 0.2402], ["N", 0.5, 0.3333, 0.2402], ["N", 0.6667, 0.6667, 0.2402], ["N", 0.8333, 1.0, 0.2402], ["N", 0.6667, 0.1667, 0.2402], ["N", 0.8333, 0.5, 0.2402], ["N", 0.0, 0.8333, 0.2402], ["N", 1.0, 0.3333, 0.2402], ["H", 0.3333, 1.0, 0.2624], ["H", 0.1667, 0.1667, 0.2624], ["H", 0.3333, 0.5, 0.2624], ["H", 0.5, 0.8333, 0.2624], ["H", 0.6667, 0.6667, 0.2624], ["H", 0.6667, 0.1667, 0.2624], ["H", 0.8333, 0.5, 0.2624], ["H", 0.0, 0.8333, 0.2624], ["H", 1.0, 0.3333, 0.2624], ["O", 0.428, 0.9672, 0.8732], ["Ti", 0.6558, 0.183, 0.6742], ["O", 0.4623, 0.8627, 0.8204], ["O", 0.0626, 0.538, 0.8945], ["O", 0.0254, 0.77, 0.9087], ["Ti", 0.7857, 0.1126, 0.8771], ["O", 0.6922, 0.0953, 0.8429], ["Ti", 0.1827, 0.1854, 0.9428], ["O", 0.5707, 0.8538, 0.7484], ["O", 0.3456, 0.3083, 0.9176], ["Ti", 0.3014, 0.3038, 0.6692], ["O", 0.128, 0.2521, 0.8602], ["O", 0.3355, 0.6477, 0.9629], ["O", 0.4039, 0.6152, 0.7938], ["Ti", 0.6574, 0.9869, 0.8085], ["Ti", 0.9019, 0.3286, 0.7374], ["Ti", 0.8143, 0.8449, 0.6713], ["O", 0.0171, 0.0158, 0.9608], ["O", 0.1088, 0.041, 0.912], ["Ti", 0.6666, 0.4494, 0.7545], ["O", 0.8002, 0.1832, 0.9617], ["O", 0.3034, 0.8648, 0.7056], ["O", 0.8115, 0.6904, 0.6507], ["Ti", 0.1679, 0.565, 0.9261], ["O", 0.4817, 0.1682, 0.9129], ["O", 0.6786, 0.3305, 0.6508], ["La", 0.771, 0.326, 0.8189], ["Ti", 0.9481, 0.7365, 0.8325], ["Ti", 0.9794, 0.8423, 0.9381], ["O", 0.5403, 0.4911, 0.9632], ["Ti", 0.4912, 0.6628, 0.7588], ["O", 0.5132, 0.0296, 0.6483], ["O", 0.2055, 0.7837, 0.7635], ["O", 0.6294, 0.7913, 0.9621], ["La", 0.223, 0.6562, 0.8061], ["O", 0.437, 0.4832, 0.8622], ["O", 0.0231, 0.8115, 0.6932], ["O", 0.3724, 0.7241, 0.6524], ["O", 0.8085, 0.3919, 0.7609], ["O", 0.3166, 0.3632, 0.7059], ["O", 0.6341, 0.8368, 0.8653], ["O", 0.856, 0.9355, 0.7507], ["O", 0.2968, 0.1478, 0.6498], ["O", 0.1451, 0.3123, 0.6519], ["O", 0.7034, 0.8697, 0.6482], ["O", 0.4411, 0.4408, 0.6499], ["Ti", 0.6669, 0.1751, 0.9392], ["Ti", 0.1109, 0.0833, 0.8724], ["La", 0.8319, 0.5167, 0.8906], ["O", 0.8274, 0.6941, 0.9603], ["O", 0.0568, 0.3744, 0.7624], ["O", 0.9894, 0.9055, 0.8559], ["Ti", 0.4143, 0.4835, 0.8986], ["O", 0.5937, 0.5767, 0.7639], ["La", 0.1071, 0.2469, 0.8007], ["O", 0.7056, 0.5043, 0.7188], ["O", 0.8576, 0.7346, 0.8002], ["O", 0.9053, 0.0159, 0.6987], ["O", 0.5143, 0.276, 0.754], ["O", 0.8353, 0.179, 0.6501], ["O", 0.7891, 0.1419, 0.7359], ["O", 0.6363, 0.1026, 0.7861], ["Ti", 0.7961, 0.8367, 0.8757], ["Ti", 0.448, 0.2446, 0.7934], ["O", 0.6952, 0.7807, 0.7028], ["O", 0.6018, 0.4985, 0.9121], ["Ti", 0.6508, 0.6533, 0.9397], ["O", 0.3169, 0.1666, 0.9613], ["O", 0.1312, 0.1953, 0.7474], ["O", 0.3493, 0.3228, 0.8026], ["O", 0.3298, 0.5659, 0.7386], ["La", 0.4979, 0.0429, 0.7417], ["O", 0.1836, 0.0897, 0.6993], ["Ti", 0.1608, 0.9176, 0.783], ["O", 0.229, 0.4582, 0.9041], ["Ti", 0.7219, 0.9401, 0.7208], ["O", 0.319, 0.7529, 0.9164], ["O", 0.9104, 0.2989, 0.8741], ["O", 0.048, 0.5223, 0.9565], ["Ti", 0.2002, 0.3828, 0.7312], ["O", 0.8336, 0.3192, 0.6944], ["O", 0.0741, 0.896, 0.7456], ["La", 0.5748, 0.5777, 0.8193], ["O", 0.1334, 0.8491, 0.9595], ["O", 0.5095, 0.6686, 0.9169], ["O", 0.0229, 0.5909, 0.7206], ["O", 0.1575, 0.3129, 0.9608], ["O", 0.7703, 0.6749, 0.8578], ["Ti", 0.4668, 0.7863, 0.9421], ["O", 0.004, 0.9693, 0.6492], ["Ti", 0.4147, 0.8752, 0.6731], ["Ti", 0.9812, 0.3254, 0.669], ["O", 0.6737, 0.0687, 0.9082], ["O", 0.0084, 0.482, 0.6507], ["O", 0.5695, 0.2384, 0.9673], ["O", 0.4975, 0.9633, 0.9574], ["O", 0.2867, 0.1106, 0.8683], ["O", 0.062, 0.0071, 0.7968], ["O", 0.7979, 0.7922, 0.9142], ["O", 0.7241, 0.3546, 0.9273], ["Ti", 0.5174, 0.3203, 0.9349], ["O", 0.5883, 0.9653, 0.6956], ["O", 0.8967, 0.0367, 0.8806], ["O", 0.2203, 0.8666, 0.6498], ["O", 0.9183, 0.5622, 0.8393], ["O", 0.0844, 0.4284, 0.8287], ["O", 0.5431, 0.1781, 0.7002], ["Ti", 0.1026, 0.4134, 0.8677], ["O", 0.8636, 0.0706, 0.8049], ["O", 0.674, 0.8213, 0.8006], ["O", 0.4823, 0.1612, 0.8254], ["O", 0.0622, 0.3562, 0.7065], ["O", 0.6519, 0.3169, 0.8652], ["O", 0.333, 0.0567, 0.7783], ["La", 0.281, 0.9437, 0.915], ["Ti", 0.8618, 0.9103, 0.789], ["Ti", 0.4528, 0.8238, 0.8585], ["O", 0.1323, 0.8129, 0.8176], ["Ti", 0.1444, 0.9618, 0.6695], ["O", 0.6313, 0.4097, 0.8008], ["Ti", 0.129, 0.7705, 0.7254], ["Ti", 0.0427, 0.0336, 0.7267], ["O", 0.2995, 0.6604, 0.8563], ["Ti", 0.4791, 0.1557, 0.8639], ["La", 0.8545, 0.5483, 0.6828]]}, "definitions": "The barrier for holes is the channel's valence edge less the insulator's, and that for electrons is the insulator's conduction edge less the channel's. By our own rule, the glass's valence edge passes over one filled level for every 20 anions, which in oxides usually puts it 0.2 to 0.7 eV under the highest, and with nitrogen can put it further. Its conduction edge passes over up to as many empty levels that are spread over fewer than ten atoms.", "run_times": ["r²SCAN and HSE06 on the channel's crystal (4 atoms): 11 s on 16 vCPUs (Intel Xeon).", "melt, quench and vibrations of the glass with PET-MAD, 6 runs (116 atoms): 938 to 2,749 s each on 4 vCPUs (AMD EPYC, Intel Xeon).", "r²SCAN relaxation of the glass in the DFT code, 6 runs (116 atoms): 180 to 1,814 s each on 16 vCPUs (AMD EPYC, Intel Xeon).", "levels of the glass in the DFT code, once with HSE06 and twice with dielectric-dependent PBE0, 6 runs (116 atoms): 400 to 1,444 s each on 16 vCPUs (AMD EPYC, Intel Xeon).", "melt and quench of the insulator on the channel with PET-MAD, 10 runs (293 atoms): 932 to 1,775 s each on 16 vCPUs (AMD EPYC).", "r²SCAN relaxation of the stack in the DFT code, 10 runs (383 atoms): 616 to 1,020 s each on 16 vCPUs (AMD EPYC, Intel Xeon)."]}